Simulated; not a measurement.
{"formula": "CrMnNi4Sn2", "space_group": "R-3m", "property": "Bader charges", "method": {"name": "r²SCAN, with Bader's analysis of the density", "program": "our DFT code", "known_error": "In our tests on over 100 crystals, our DFT code's and VASP's mean charges of an element differed by 0.01 e in the median, and by about 0.3 e at most, in perchlorates, where our DFT code's match a calculation with all the electrons."}, "notes": ["Sites are numbered by element in the order of the structure's list, and are given only where an element's atoms differ by 0.05 e or more.", "A Bader charge is not an oxidation state: in a salt it's usually smaller, and in an alloy it also counts how the atoms share the space.", "Our own script averages the atoms' charges, and gives any maximum of the density on a bond between two like atoms of a non-metal or metalloid to those atoms.", "Electrons between the atoms, as in an electride, count as an atom's unless the density has a maximum there.", "The values leave out spin–orbit coupling.", "The remaining notes are on the crystal's structure and ground state.", "r²SCAN puts the magnetic metals Cr, Fe and Co too low in energy beside many of their compounds, so one that has been made can seem unstable, most of all where that element is among its competing phases.", "r²SCAN can give a metal moments that are too large, or that the real one lacks, and can choose the wrong order."], "structure": {"cell": {"a": 4.257, "c": 20.892}, "sites": [["Cr", "3a", 0, 0, 0], ["Mn", "3b", 0, 0, 0.5], ["Ni", "6c", 0, 0, 0.1275], ["Ni", "6c", 0, 0, 0.3771], ["Sn", "6c", 0, 0, 0.252]], "relaxed_in": "r²SCAN", "starting_structure": "a calculated one from the Alexandria database"}, "values": {"mean_charges_e": {"Cr": 0.74, "Mn": 0.67, "Ni": -0.46, "Sn": 0.21}, "charges_of_unlike_sites_e": {"Ni1": -0.43, "Ni2": -0.49}, "mean_basin_volumes_Å3": {"Cr": 11.3, "Mn": 11.2, "Ni": 13.2, "Sn": 16.9}}, "ground_state": {"method": "r²SCAN", "program": "our DFT code", "energy_above_hull_meV_per_atom": 47, "magnetic_order": "ferromagnetic"}, "run_times": {"this_property": ["Our DFT code, r²SCAN single point with Bader charges (8 atoms, 864 k-points, spin-polarised): 1.8 min on 4 vCPUs (Intel Xeon)."]}}